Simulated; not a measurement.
{"material": "amorphous Hf₀.₅Zr₀.₅O₁.₄₅N₀.₃₆ on Si", "family": "amorphous insulators on silicon, germanium and other cubic channels", "design": {"channel": "Si", "host": "Zr", "guest": "Hf", "share": 0.5, "nitrogen": 0.2}, "what": "one cell of amorphous Hf₀.₅Zr₀.₅O₁.₄₅N₀.₃₆", "formula": "Hf18Zr18N14O51", "method": "Quenched from the melt with the learned potential PET-MAD, which also gave the vibrations, and relaxed with its cell in r²SCAN (our DFT code). The gap with vibrations is from one snapshot, so its difference from the gap at rest is noisy. A gap is at Γ. It passes over one filled level for every 20 anions, and up to as many empty ones that are spread over fewer than ten atoms. The optical permittivity is from r²SCAN in VASP.", "check_against_measurements": {"summary": "This method failed its check, against internal photoemission from one group on 12 channels and photoemission from seven groups on silicon. Between channels, a change in the insulator's conduction edge over the channel's valence edge was 0.68 eV off (root mean square), where 0.5 was allowed and predicting no change gives 0.70. A change of insulator was 0.69 eV off for electrons, against 0.64, and 0.87 for holes, against 0.92. Without silica, both were about twice as far off as predicting no change. Against internal photoemission, the conduction edges of insulators other than silica lay 0.5 eV too low on silicon, on average, and 0.5 eV too high on germanium. Barriers for holes were 0.7 eV too high on average, and Al₂O₃'s and HfO₂'s on silicon 0.9 to 2.3 eV too high. Nine of the alloy channels weren't compared, SiGe among them. The channel's gap, which the barrier for electrons subtracts, is unchecked, as are the density, the permittivity and the bonds.", "properties": {}}, "caveats": ["By our own rule, a cell is partly crystallised if its cations' strongest Bragg peak is over half a perfect crystal's. Glassy ones have 0.15 to 0.4 of it, and some lie between.", "The hybrid's gaps of these glasses can miss those of real films by about 2 eV either way. Silica's is 9.9 eV against a measured 8.9 (Afanas'ev and Stesmans, 2000)."], "quench_ps": 13.8, "partly_crystallised": false, "density_g_cm3": 7.494, "optical_permittivity_zz": 5.13, "gap_ev": {"r2scan": 3.369, "hse06": 4.252, "dielectric_dependent_pbe0": 4.547, "dielectric_dependent_pbe0_with_vibrations": 4.296}, "cations": {"Hf": {"anions_around": 6.278, "median_bond_angstrom": 2.123}, "Zr": {"anions_around": 6.389, "median_bond_angstrom": 2.15}}, "largest_force_left_ev_angstrom": 0.036, "structure_from_learned_potential": {"lattice_angstrom": [[10.966, 0.0, 0.0], [0.0, 10.966, 0.0], [0.0, 0.0, 10.966]], "sites_fractional": [["O", 0.6711, 0.1279, 0.3513], ["O", 0.1163, 0.4207, 0.0231], ["O", 0.834, 0.9988, 0.23], ["N", 0.9666, 0.6712, 0.5834], ["Zr", 0.8395, 0.5469, 0.4737], ["Zr", 0.4476, 0.6188, 0.9986], ["N", 0.4714, 0.3858, 0.5321], ["Zr", 0.7867, 0.0137, 0.4439], ["O", 0.1624, 0.3635, 0.3104], ["O", 0.7156, 0.1728, 0.5714], ["Hf", 0.8457, 0.1451, 0.9008], ["O", 0.4681, 0.9056, 0.6235], ["Zr", 0.3452, 0.7667, 0.6969], ["O", 0.8579, 0.7046, 0.3528], ["N", 0.1988, 0.0959, 0.6638], ["Hf", 0.3307, 0.1172, 0.2205], ["Hf", 0.0246, 0.0492, 0.6236], ["Hf", 0.0799, 0.231, 0.0645], ["N", 0.7972, 0.5021, 0.051], ["Hf", 0.8633, 0.2853, 0.6054], ["O", 0.7971, 0.734, 0.8032], ["Zr", 0.612, 0.7967, 0.5426], ["Zr", 0.1836, 0.5511, 0.8913], ["Hf", 0.912, 0.4621, 0.9067], ["O", 0.0159, 0.0698, 0.9976], ["O", 0.6101, 0.6682, 0.9246], ["O", 0.441, 0.1238, 0.844], ["O", 0.9669, 0.9262, 0.4856], ["N", 0.721, 0.9387, 0.6012], ["N", 0.9477, 0.165, 0.4846], ["Zr", 0.8121, 0.3436, 0.1538], ["N", 0.314, 0.807, 0.2815], ["N", 0.2587, 0.1427, 0.4052], ["Hf", 0.5137, 0.4509, 0.2324], ["N", 0.4322, 0.4369, 0.0684], ["O", 0.7355, 0.3924, 0.508], ["O", 0.1304, 0.6252, 0.4144], ["O", 0.5131, 0.6755, 0.677], ["O", 0.9664, 0.2655, 0.2147], ["N", 0.3552, 0.5076, 0.3141], ["Zr", 0.7776, 0.6274, 0.1836], ["Zr", 0.3154, 0.6731, 0.4062], ["Hf", 0.2478, 0.4542, 0.1602], ["Hf", 0.014, 0.7715, 0.4049], ["O", 0.4793, 0.1317, 0.0776], ["O", 0.8094, 0.4606, 0.757], ["O", 0.2076, 0.364, 0.5807], ["Zr", 0.503, 0.8222, 0.2542], ["O", 0.0936, 0.8525, 0.9911], ["Hf", 0.2286, 0.8025, 0.1174], ["Zr", 0.3816, 0.2676, 0.9462], ["O", 0.9694, 0.4265, 0.5339], ["O", 0.0674, 0.4403, 0.7678], ["O", 0.2588, 0.8417, 0.5447], ["O", 0.0345, 0.9189, 0.7607], ["O", 0.6572, 0.3487, 0.2721], ["O", 0.5566, 0.456, 0.7962], ["O", 0.832, 0.7736, 0.0835], ["Zr", 0.1108, 0.5454, 0.5925], ["Hf", 0.7109, 0.8284, 0.94], ["O", 0.5878, 0.925, 0.843], ["O", 0.4848, 0.133, 0.5582], ["O", 0.3562, 0.6242, 0.8409], ["Hf", 0.0773, 0.2046, 0.3517], ["O", 0.4689, 0.0032, 0.2701], ["O", 0.059, 0.8258, 0.2281], ["O", 0.7116, 0.6382, 0.5751], ["O", 0.2814, 0.9898, 0.0563], ["Hf", 0.6721, 0.5886, 0.7571], ["Zr", 0.3272, 0.0295, 0.5425], ["O", 0.8422, 0.4894, 0.2909], ["O", 0.4417, 0.2674, 0.3011], ["O", 0.5862, 0.6265, 0.192], ["O", 0.61, 0.9115, 0.0887], ["O", 0.1318, 0.104, 0.2076], ["Zr", 0.978, 0.7427, 0.7567], ["O", 0.8288, 0.9655, 0.9519], ["N", 0.2466, 0.6207, 0.0656], ["Hf", 0.1598, 0.2756, 0.741], ["N", 0.9632, 0.1861, 0.7403], ["Zr", 0.6497, 0.0708, 0.1812], ["O", 0.4949, 0.7183, 0.4153], ["O", 0.4206, 0.794, 0.0629], ["O", 0.0045, 0.6239, 0.9039], ["O", 0.6984, 0.1607, 0.8052], ["O", 0.1575, 0.6745, 0.7398], ["Zr", 0.4543, 0.9781, 0.9648], ["Hf", 0.9457, 0.9219, 0.1071], ["Zr", 0.4154, 0.4714, 0.6859], ["Hf", 0.6011, 0.0572, 0.6911], ["O", 0.2724, 0.2654, 0.1081], ["Hf", 0.6017, 0.2713, 0.4549], ["O", 0.7324, 0.1872, 0.0723], ["O", 0.313, 0.8928, 0.836], ["N", 0.3037, 0.3824, 0.8184], ["O", 0.3042, 0.5968, 0.5872], ["O", 0.658, 0.8756, 0.3709], ["Hf", 0.1616, 0.991, 0.8874], ["O", 0.1973, 0.1821, 0.9061], ["Zr", 0.3206, 0.3405, 0.4286], ["N", 0.92, 0.2952, 0.9805]]}, "structure_after_r2scan": {"lattice_angstrom": [[11.288, 0.174, 0.319], [0.174, 10.829, -0.227], [0.319, -0.227, 10.652]], "sites_fractional": [["O", 0.6676, 0.0936, 0.3483], ["O", 0.1184, 0.4319, 0.038], ["O", 0.8811, 0.9824, 0.2568], ["N", 0.9628, 0.659, 0.5836], ["Zr", 0.8379, 0.5234, 0.4677], ["Zr", 0.4557, 0.6059, 0.984], ["N", 0.4761, 0.3822, 0.5331], ["Zr", 0.8156, 0.0221, 0.4359], ["O", 0.1752, 0.3853, 0.3231], ["O", 0.7103, 0.1605, 0.5661], ["Hf", 0.8613, 0.1393, 0.9096], ["O", 0.4796, 0.9035, 0.6242], ["Zr", 0.3571, 0.7714, 0.6923], ["O", 0.8893, 0.6525, 0.33], ["N", 0.2111, 0.0904, 0.6754], ["Hf", 0.306, 0.1168, 0.2238], ["Hf", 0.0464, 0.0463, 0.6157], ["Hf", 0.0773, 0.2479, 0.0797], ["N", 0.7857, 0.5068, 0.0633], ["Hf", 0.8379, 0.2659, 0.6421], ["O", 0.8006, 0.7229, 0.8054], ["Zr", 0.6188, 0.781, 0.5217], ["Zr", 0.1777, 0.5591, 0.8966], ["Hf", 0.9055, 0.4709, 0.9128], ["O", 0.0194, 0.074, 0.0102], ["O", 0.6091, 0.6885, 0.9196], ["O", 0.4547, 0.1298, 0.8334], ["O", 0.9764, 0.9132, 0.4926], ["N", 0.7175, 0.9245, 0.572], ["N", 0.9398, 0.1566, 0.4978], ["Zr", 0.8034, 0.344, 0.1542], ["N", 0.3087, 0.8107, 0.2757], ["N", 0.2453, 0.1467, 0.4174], ["Hf", 0.5294, 0.4624, 0.2306], ["N", 0.4408, 0.4284, 0.0702], ["O", 0.7415, 0.3715, 0.5147], ["O", 0.141, 0.628, 0.4124], ["O", 0.5194, 0.6677, 0.6686], ["O", 0.954, 0.3117, 0.2439], ["N", 0.3712, 0.5063, 0.3178], ["Zr", 0.7514, 0.6523, 0.2043], ["Zr", 0.3145, 0.6831, 0.4059], ["Hf", 0.2611, 0.4603, 0.1663], ["Hf", 0.0136, 0.7554, 0.3969], ["O", 0.4562, 0.1365, 0.0706], ["O", 0.803, 0.4479, 0.7616], ["O", 0.1969, 0.3516, 0.5745], ["Zr", 0.4948, 0.8274, 0.2384], ["O", 0.1065, 0.849, 0.9775], ["Hf", 0.2343, 0.8045, 0.1096], ["Zr", 0.3781, 0.2726, 0.9423], ["O", 0.9784, 0.4104, 0.5096], ["O", 0.0624, 0.4413, 0.772], ["O", 0.2685, 0.8451, 0.5492], ["O", 0.0444, 0.9228, 0.7546], ["O", 0.6404, 0.3054, 0.2558], ["O", 0.544, 0.4798, 0.8225], ["O", 0.8234, 0.781, 0.0877], ["Zr", 0.108, 0.5388, 0.5883], ["Hf", 0.7153, 0.8392, 0.9464], ["O", 0.6043, 0.9376, 0.8404], ["O", 0.4897, 0.1289, 0.5542], ["O", 0.3477, 0.6367, 0.8334], ["Hf", 0.0643, 0.2516, 0.384], ["O", 0.4506, 0.0069, 0.279], ["O", 0.0658, 0.8098, 0.217], ["O", 0.7206, 0.6301, 0.5733], ["O", 0.2736, 0.9962, 0.0625], ["Hf", 0.6751, 0.5927, 0.7589], ["Zr", 0.337, 0.0311, 0.5348], ["O", 0.721, 0.5042, 0.3131], ["O", 0.4408, 0.245, 0.3004], ["O", 0.5603, 0.6348, 0.1653], ["O", 0.6018, 0.9354, 0.0884], ["O", 0.117, 0.1403, 0.2272], ["Zr", 0.9784, 0.7483, 0.761], ["O", 0.8524, 0.9513, 0.9327], ["N", 0.2624, 0.6183, 0.0628], ["Hf", 0.1592, 0.2765, 0.7459], ["N", 0.9819, 0.1859, 0.747], ["Zr", 0.5976, 0.1204, 0.1862], ["O", 0.4781, 0.7425, 0.4169], ["O", 0.4213, 0.8014, 0.047], ["O", 0.9974, 0.6299, 0.9156], ["O", 0.7393, 0.1674, 0.7844], ["O", 0.146, 0.6684, 0.7364], ["Zr", 0.4536, 0.9767, 0.9572], ["Hf", 0.9545, 0.9077, 0.1016], ["Zr", 0.4184, 0.4833, 0.6912], ["Hf", 0.6052, 0.0478, 0.6804], ["O", 0.2692, 0.2714, 0.1138], ["Hf", 0.6037, 0.2585, 0.4561], ["O", 0.7384, 0.1725, 0.0694], ["O", 0.3217, 0.9026, 0.8347], ["N", 0.2996, 0.3925, 0.818], ["O", 0.3064, 0.59, 0.584], ["O", 0.6693, 0.7964, 0.3239], ["Hf", 0.1643, 0.0001, 0.881], ["O", 0.1972, 0.1904, 0.9137], ["Zr", 0.3297, 0.3419, 0.43], ["N", 0.922, 0.3023, 0.9909]]}, "run_times": ["r²SCAN and HSE06 on the channel's crystal in our DFT code (8 atoms): 26 s on 16 vCPUs (Intel Xeon).", "melt, quench and vibrations of the glass with PET-MAD, 6 runs (101 atoms): 2,020 to 2,096 s each on 4 vCPUs (AMD EPYC).", "r²SCAN relaxation of the glass in our DFT code, 6 runs (101 atoms): 279 to 682 s each on 16 vCPUs (AMD EPYC, Intel Xeon).", "levels of the glass in our DFT code, once with HSE06 and twice with dielectric-dependent PBE0, 6 runs (101 atoms): 320 to 596 s each on 16 vCPUs (AMD EPYC, Intel Xeon).", "melt and quench of the insulator on the channel with PET-MAD, 10 runs (215 atoms): 489 to 1,120 s each on 16 vCPUs (AMD EPYC, Intel Xeon).", "r²SCAN relaxation of the stack in our DFT code, 10 runs (215 atoms): 120 to 419 s each on 16 vCPUs (AMD EPYC)."]}